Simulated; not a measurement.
{"formula": "LaAlO3", "space_group": "R-3c", "property": "relaxed structure and ground state", "method": {"name": "optB86b-vdW", "program": "VASP 6.6.1", "in_general": "The crystal is relaxed with density functional theory in VASP, a plane-wave PAW code, using optB86b-vdW, a nonlocal van der Waals functional, with spin. DFT starts from a learned potential's guess (PET-MAD or PET-OMat) where that lies near the starting structure, and from the starting structure too where the guess goes far. A few collinear magnetic orders are tried wherever a moment survives, and the relaxation keeps the starting symmetry unless such an order lowers it. All this is at 0 K, for perfectly ordered crystals, without zero-point energy, spin–orbit coupling or a Hubbard U. VASP gives the energies, forces and stresses, and our own optimiser moves the atoms and the cell, with the stress corrected for the finite cutoff."}, "values": {"volume_Å3_per_atom": 10.95, "density_g_per_cm3": 6.49, "formation_energy_eV_per_atom": -3.547, "band_gap_eV": 3.97, "least_direct_gap_eV": 4.02, "magnetic_order": "none"}, "structure": {"cell": {"a": 5.378, "c": 13.117}, "sites": [["La", "6a", 0, 0, 0.25], ["Al", "6b", 0, 0, 0], ["O", "18e", 0.4659, 0, 0.25]], "relaxed_in": "optB86b-vdW", "starting_structure": "a measured one from the Crystallography Open Database", "before_relaxation": {"space_group": "R-3c", "cell": {"a": 5.36, "c": 13.086}, "sites": [["La", "6a", 0, 0, 0.25], ["Al", "6b", 0, 0, 0], ["O", "18e", 0.4719, 0, 0.25]]}}, "measured": ["Measured at an unlisted temperature: a = 5.360 Å and c = 13.086 Å (Journal of Physics: Condensed Matter 12, 349, 2000; COD 1521190). The relaxed volume is 0.9% larger. In the measured cell, the relaxed fractional coordinates put every atom within 0.04 Å of its measured place."], "notes_on_the_results": {"notes": ["Relaxed LaAlO₃: space group R-3c, 10 atoms in the primitive cell, 10.95 Å³ per atom, 6.49 g/cm³", "Neighbours: La has 12 O (3 at 2.51, 6 at 2.69 and 3 at 2.87 Å) [LaO₁₂ cuboctahedron]. Al has 6 O at 1.91 Å [AlO₆ octahedron]. O has 2 Al at 1.91 Å (169° apart) and 4 La (1 at 2.51, 2 at 2.69 and 1 at 2.87 Å). The shortest La–Al distance is 3.28 Å, La–La 3.80 Å and Al–Al 3.80 Å.", "Formation energy: −3.547 eV per atom, from double hcp La (space group P6_3/mmc), fcc Al (space group Fm-3m) and O₂ molecules.", "Magnetism: no moments survive from a start with parallel spins.", "Band gap (optB86b-vdW): 3.97 eV, indirect, from the zone-boundary point k = (0, 0.5, 1) to Γ. The least direct gap is 4.02 eV, at Γ. Here k is in the reciprocal axes of the conventional cell."]}, "run_times": {"this_calculation": ["VASP, optB86b-vdW single point, 2 runs (10 atoms): 36 s (50 k-points, spin-polarised, light settings) and 61 s (6×6×6 k-mesh) on 16 vCPUs (AMD EPYC).", "The learned potential PET-OMat, finite-difference Hessian to precondition DFT's relaxation (10 atoms): 18 s on 4 vCPUs (AMD EPYC).", "VASP, optB86b-vdW relaxation (10 atoms, 50 k-points, 8 steps): 3.9 min on 16 vCPUs (AMD EPYC).", "VASP, optB86b-vdW single point with band energies (10 atoms, 108 k-points, bands at 81 k-points): 95 s on 16 vCPUs (AMD EPYC).", "Together these used 1.9 vCPU-hours."]}}